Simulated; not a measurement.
{"formula": "Rb2H2Te", "space_group": "C2/c", "property": "phonon spectrum", "method": {"name": "harmonic phonons by finite displacements in r²SCAN+rVV10", "program": "Our DFT code for the forces and phonopy 4.13 for the interpolation, with our own scripts for the force constants and sums", "known_error": "In our tests of r²SCAN, 11 of 136 crystals with a measured structure had an imaginary mode, and in 7 crystals whose lowest mode was at 20i to 73i cm⁻¹, VASP's lay within 9 cm⁻¹ of it."}, "notes": ["The LO–TO splitting is from Born charges and ε∞ found by perturbation theory in our DFT code with r²SCAN.", "The zone's boundary is listed only where a wave doubles the cell.", "A negative frequency is an imaginary one.", "Wavevectors q are in the reciprocal axes of the conventional cell.", "The values leave out spin–orbit coupling.", "The remaining notes are on the crystal's structure and ground state.", "The gap in r²SCAN+rVV10 is typically 20 to 30% too narrow, by our tests.", "With spin–orbit coupling a gap in r²SCAN+rVV10 is usually too narrow, so it needn't be nearer the real one than the gap without."], "caution": "Some of these results are doubtful; see the notes after them.", "structure": {"cell": {"a": 10.52, "b": 5.945, "c": 10.32, "beta": 110.76}, "sites": [["Rb", "8f", 0.1274, 0.2319, 0.1278], ["H", "8f", 0.2236, 0.294, 0.4835], ["Te", "4e", 0, 0.7278, 0.25]], "relaxed_in": "r²SCAN+rVV10", "starting_structure": "a calculated one from the Alexandria database"}, "values": {"has_imaginary_modes": null, "highest_frequency_cm-1": 4256, "optical_frequencies_at_gamma_cm-1": [-47, -47, 25, 32, 68, 68, 69, 71, 72, 73, 77, 84, 89, 89, 89, 90, 90, 184, 186, 188, 188, 305, 305, 322, 323, 4254, 4254], "frequencies_at_zone_boundary_cm-1": {"q = (0, 0, 1/2)": [-47, -47, 17, 17, 22, 22, 41, 41, 68, 68, 71, 71, 73, 73, 89, 89, 90, 90, 106, 106, 185, 185, 189, 189, 306, 306, 322, 322, 4254, 4254], "q = (1/2, 1/2, 0)": [-47, -46, 36, 36, 43, 44, 56, 58, 62, 63, 67, 67, 71, 75, 88, 89, 92, 92, 94, 95, 185, 185, 188, 188, 305, 306, 319, 322, 4254, 4255], "q = (1, 0, 1/2)": [-47, -47, 36, 36, 44, 44, 57, 57, 63, 63, 67, 67, 74, 74, 88, 88, 92, 92, 95, 95, 185, 185, 189, 189, 306, 306, 320, 320, 4254, 4254], "q = (1, 0, 0)": [-47, -46, 29, 30, 45, 45, 53, 55, 55, 67, 67, 72, 78, 83, 84, 90, 90, 92, 93, 93, 184, 185, 188, 189, 304, 307, 320, 323, 4254, 4254], "q = (1/2, 1/2, 1/2)": [-46, -46, 27, 31, 45, 47, 52, 53, 56, 68, 68, 72, 77, 82, 83, 90, 90, 92, 92, 94, 184, 186, 188, 189, 304, 307, 321, 322, 4253, 4256]}, "dispersion_cm-1": {"(ζ, 0, 0)": {"ζ = 0": [-47, -47, 0, 0, 0, 25, 32, 68, 68, 69, 71, 72, 73, 77, 84, 89, 89, 90, 90, 115, 185, 186, 189, 189, 305, 305, 322, 323, 4254, 4254], "ζ = 1/2*": [-52, -49, 20, 20, 39, 42, 47, 57, 63, 63, 69, 70, 74, 76, 89, 90, 90, 91, 95, 106, 185, 185, 188, 189, 305, 306, 321, 322, 4254, 4254], "ζ = 1": [-47, -46, 29, 30, 45, 45, 53, 55, 55, 67, 67, 72, 78, 83, 84, 90, 90, 92, 93, 93, 184, 185, 188, 189, 304, 307, 320, 323, 4254, 4254]}, "(0, ζ, 0)": {"ζ = 0": [-47, -47, 0, 0, 0, 25, 32, 68, 68, 69, 71, 72, 73, 77, 84, 89, 89, 90, 90, 115, 184, 186, 188, 190, 305, 305, 322, 323, 4254, 4254], "ζ = 1/2*": [-72, -23, 35, 40, 51, 54, 54, 55, 60, 60, 62, 64, 78, 85, 85, 86, 87, 91, 96, 97, 182, 188, 188, 189, 304, 306, 321, 322, 4254, 4256], "ζ = 1": [-47, -46, 29, 30, 45, 45, 53, 55, 55, 67, 67, 72, 78, 83, 84, 90, 90, 92, 93, 93, 184, 185, 188, 189, 304, 307, 320, 323, 4254, 4254]}, "(0, 0, ζ)": {"ζ = 0": [-47, -47, 0, 0, 0, 25, 32, 68, 68, 69, 71, 72, 73, 77, 84, 89, 89, 90, 90, 115, 185, 186, 189, 189, 305, 305, 322, 323, 4254, 4254], "ζ = 1/4*": [-47, -47, 10, 12, 20, 23, 30, 60, 68, 68, 69, 72, 73, 73, 89, 89, 90, 90, 95, 112, 185, 186, 189, 189, 305, 305, 322, 323, 4254, 4254], "ζ = 1/2": [-47, -47, 17, 17, 22, 22, 41, 41, 68, 68, 71, 71, 73, 73, 89, 89, 90, 90, 106, 106, 185, 185, 189, 189, 306, 306, 322, 322, 4254, 4254]}}, "density_of_states": {"bin_width_cm-1": 250, "percent_of_modes": [73, 13, 0, 0, 0, 0, 0, 0, 0, 0, 0, 0, 0, 0, 0, 0, 0, 7], "percent_imaginary": 6.7}, "mean_frequency_cm-1": null, "zero_point_energy_meV_per_atom": null, "vibrational_entropy_J_per_K_mol_atoms": null, "isochoric_heat_capacity_J_per_K_mol_atoms": null}, "ground_state": {"method": "r²SCAN+rVV10", "program": "our DFT code", "energy_above_hull_meV_per_atom": 0, "magnetic_order": "none"}, "notes_on_the_results": {"notes": ["The force constants are from frozen waves at 6 distinct wavevectors, on a superlattice that is at least 11 Å across. One more wave was calculated, where the interpolation was imaginary. 8 further waves were calculated apart, and the interpolation doesn't use them.", "It isn't settled whether any mode is imaginary. The lowest calculated mode is 47i cm⁻¹ at Γ. That mode's stiffness is within the calculation's noise of zero. It has 99% of its kinetic energy on H. H moves furthest.", "The optical frequencies at Γ are without the shift of the longitudinal modes, which takes none above the highest.", "The sums over the modes don't count as values, since they need every mode to be real, which is in doubt. With every imaginary mode, which is 6.7% of all, taken as a real one of the same size, the sums over the zone give a mean frequency of 394 cm⁻¹, a zero-point energy of 73.3 meV per atom, and at 298 K an entropy of 43.1 and a heat capacity of 22.3 J/(K·mol of atoms). The lowest gap in the spectrum runs from 116 to 182 cm⁻¹.", "The dispersion's lines are in the reciprocal axes of the conventional cell, and run from Γ up to the wave that doubles the primitive cell. A point with * is interpolated, which is least sure for the lowest branches, and can make a real mode imaginary. At ζ = 0 the longitudinal modes have their shift for that direction. A mode with * that lies below the lowest calculated one may be the interpolation's own error. Here the interpolation may well make the lowest modes too soft."]}, "run_times": {"this_property": ["Our DFT code, r²SCAN+rVV10 single point, 24 runs (10 atoms): from 13 s (32 k-points) to 22 s (48 k-points) on 4 vCPUs (Intel Xeon), summing to 7.5 min.", "Our DFT code, r²SCAN+rVV10 single point, 195 runs: from 6 s (20 atoms, 16 k-points) to 56 s (50 atoms, 12 k-points) on 16 vCPUs, summing to 68 min.", "Our DFT code, r²SCAN DFPT permittivity and Born charges with their ground state (10 atoms, 32 k-points, further k-points of its own for the field's response): 19 s on 16 vCPUs (Intel Xeon).", "phonopy, phonon spectrum and thermal properties from given force constants (10 atoms): 3 s on 4 vCPUs (Intel Xeon).", "phonopy, phonon density of states from given force constants (10 atoms): 3 s on 4 vCPUs (Intel Xeon).", "phonopy, phonon dispersion from given force constants (10 atoms): 1 s on 4 vCPUs (Intel Xeon).", "Together these used 19 vCPU-hours."]}}